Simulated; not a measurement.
{"formula": "SnTeS4", "space_group": "P2/m", "property": "relaxed structure and formation energy", "method": {"name": "r²SCAN+rVV10", "program": "our DFT code", "known_error": "On layered crystals in our tests, it missed measured formation enthalpies by 0.08 eV per atom and volumes by 1.9% on average. Its competing phases and elements may have used any of our builds. Put on one zero, their energies agreed within 0.13 meV per atom in nine of ten, but about one magnetic run in fifty ended in another state."}, "notes": ["A learned potential took the relaxation's first steps, and DFT finished it. No distortion of lower symmetry was looked for, except any that an order of spins or orbitals brings, so the crystal may be unstable against one.", "The values with spin–orbit coupling rest on a further run, with no atom moved. All the others leave it out. In our tests on six compounds, our DFT code and VASP differed by 0.01 eV per atom on average in the coupling's effect on the formation energy.", "The hull is built from a list of measured and predicted phases of these elements, in the same method. Most of those were relaxed by a learned potential and then loosely by DFT, which in a few left the potential's cell as it was.", "A label such as S1 counts that element's sites, in the structure's order.", "The formation energy is relative to grey Sn, trigonal Te and orthorhombic S₈.", "Our list of phases has no other structure of this formula, so none was compared.", "Without spin–orbit coupling, a narrow gap in r²SCAN+rVV10 of a compound of Sb, Te, Hg or Tl can be too wide as well as too narrow."], "caution": "Some of these results are doubtful; see the notes after them.", "structure": {"cell": {"a": 6.479, "b": 3.724, "c": 5.955, "beta": 89.96}, "sites": [["Sn", "1a", 0, 0, 0], ["Te", "1e", 0.5, 0.5, 0], ["S", "2m", 0.3214, 0, 0.2562], ["S", "2n", 0.1561, 0.5, 0.7513]], "relaxed_in": "r²SCAN+rVV10", "before_relaxation": {"source": "a calculated one from the Open Quantum Materials Database", "space_group": "P2/m", "cell": {"a": 6.516, "b": 3.747, "c": 7.451, "beta": 106.44}, "sites": [["Sn", "1a", 0, 0, 0], ["Te", "1e", 0.5, 0.5, 0], ["S", "2m", 0.391, 0, 0.2135], ["S", "2n", 0.0888, 0.5, 0.7907]]}}, "values": {"formation_energy_eV_per_atom": -0.203, "energy_above_hull_meV_per_atom": 57, "cohesive_energy_eV_per_atom": 3.25, "band_gap_eV": 0.87, "gap_is_direct": false, "least_direct_gap_eV": 1.3, "density_g_per_cm3": 4.33, "volume_Å3_per_atom": 23.95, "magnetic_order": "none", "formation_energy_with_spin_orbit_eV_per_atom": -0.193, "band_gap_with_spin_orbit_eV": 0.86, "least_direct_gap_with_spin_orbit_eV": 1.25, "dimensions_of_bonding": 2, "is_polar": false, "nearest_neighbours_Å": {"Sn–S": 2.58, "Te–S": 2.67}, "neighbours": {"Sn": "6 S at 2.58 Å [SnS₆ octahedron]", "Te": "6 S (4 at 2.67 and 2 at 2.68 Å) [TeS₆ octahedron]", "S1": "1 Sn at 2.58 Å and 2 Te at 2.67 Å", "S2": "2 Sn at 2.58 Å and 1 Te at 2.68 Å"}, "shortest_distances_of_other_pairs_Å": {"Sn–Sn": 3.72}, "lowest_mixture_of_other_formulas": [{"formula": "SnS2", "space_group": "P-3m1", "share_of_atoms": 0.5, "formation_energy_eV_per_atom": -0.521, "structure_is_from": "the Materials Project"}, {"formula": "S", "share_of_atoms": 0.333}, {"formula": "Te", "share_of_atoms": 0.167}], "energy_above_that_mixture_meV_per_atom": 57}, "notes_on_the_results": {"notes": ["The crystal's relaxation moved far from the starting structure.", "Through its 6 S, Sn shares edges with 2 Sn and 4 Te. Through its 6 S, Te shares edges with 4 Sn and 2 Te.", "The strongest bonds, judged by their lengths, form layers, and the shortest contact between those is S–S at 3.61 Å.", "No moments survive from a start with parallel spins.", "The band gap is indirect, from a point near k = (0, 0.33, 0.5) to a point near k = (0.48, 0.5, −0.29). The least direct gap lies at the zone-boundary point k = (0.5, 0, 0). Here k is in the reciprocal axes of the conventional cell."]}, "run_times": {"relaxation_and_ground_state": ["The learned potential PET-MAD, first guess at the structure, which DFT may not use (6 atoms): 13 s on 4 vCPUs (AMD EPYC).", "Our DFT code, r²SCAN+rVV10 single point, 2 runs (6 atoms, 48 k-points): 6 s and 12 s (spin-polarised) on 4 vCPUs (AMD EPYC).", "Our DFT code, r²SCAN+rVV10 relaxation, 3 runs (6 atoms): from 7 s (128 k-points, 4 steps) to 10 s (280 k-points, 5 steps) on 16 vCPUs (AMD EPYC), summing to 27 s.", "Our DFT code, r²SCAN+rVV10 single point with band energies, 3 runs (6 atoms, 60 k-points): from 8 s (bands at 25 k-points) to 11 s (bands at 140 k-points) on 4 vCPUs (AMD EPYC), summing to 28 s.", "Our DFT code, r²SCAN+rVV10+SOC single point with band energies (6 atoms, 48 k-points, bands at 13 k-points): 5 s on 16 vCPUs (AMD EPYC).", "Together these used 12 vCPU-minutes."]}}